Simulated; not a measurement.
{"formula": "SrThN2", "space_group": "R-3m", "property": "orbital make-up of the electronic states", "method": {"name": "r²SCAN, with Löwdin's projections of the states", "program": "our DFT code", "known_error": "In our tests on 61 crystals, our DFT code and VASP agreed within 0.05 eV on a centre and 1 point on a share nine times in ten, but another choice of orbitals often changes a share by 10 to 60% of itself, and typically moves a centre by 0.1 eV, or by 0.3 for an early metal's d and 0.7 for a metal's p."}, "notes": ["Our DFT code projects the states on free atoms' orbitals, made orthogonal by Löwdin's method, and our own script averages over energy, so counts and shares are approximate.", "A shell's centre is the mean energy of the middle 80% of its filled states, over all its element's atoms, and its marks are the means around their 10% and 90% points. Its count includes its share of the bonds, so a formally empty shell has one too.", "What a shell has below the lowest energy that is counted, as in the 2s bands of N, O and F, is left out, so its count can be short.", "Energies are from the valence-band top, and states are counted down to −12 eV. A shell may have gaps between its marks, so its centre is a mean and needn't be a level. Weight in a distant band can pull a mark far out, and the centre too.", "The shares of the highest filled and the lowest empty state are means over any states that are degenerate with them. Those within 0.3 eV can differ, since a flatter band nearby can outweigh that state.", "In reality the 5f states of Th are much changed by spin–orbit coupling and by correlation, which are left out, so their figures are only a rough guide.", "The rest of the states lies in shells that aren't named, such as most elements' outer s, or in no orbital, as between the atoms. Most metals' empty p shells aren't projected on, so their neighbours' counts and shares take in part of that weight.", "The empty d shell of Sr is projected on for the shares, and not for the counts.", "The d shells of Sr and Th are wide enough to take in part of the neighbours' states, so their weight in the filled states can be too high.", "The f shell of Th is empty in the free atom, so its count is mixed in from other states, and its weight in the filled states depends much on the projection.", "r²SCAN puts the empty f levels of Th too low, so their share of the lowest empty states can be too high.", "These states are calculated without spin–orbit coupling, which would split Th 5f and Th 6d.", "The remaining notes are on the crystal's structure and ground state.", "The gap in r²SCAN is typically 20 to 30% too narrow, by our tests.", "With spin–orbit coupling a gap in r²SCAN is usually too narrow, so it needn't be nearer the real one than the gap without."], "caution": "The crystal's structure or ground state is in some doubt; see the notes after the results.", "values": {"filled_shells": {"Th 6d": {"electrons_per_atom": 1.9, "centre_eV": -1.92, "lower_mark_eV": -6.4, "upper_mark_eV": -0.8}, "Th 5f": {"electrons_per_atom": 0.6, "centre_eV": -1.12, "lower_mark_eV": -5.5, "upper_mark_eV": -0.4}, "N 2p": {"electrons_per_atom": 4.2, "centre_eV": -1.32, "lower_mark_eV": -2.5, "upper_mark_eV": -0.4}}, "shares_within_0.3_eV_of_the_valence_band_top_percent": {"N 2p": 77, "Sr 4d": 7, "Th 5f": 4, "Th 6d": 2, "the rest": 10}, "shares_within_0.3_eV_of_the_conduction_band_bottom_percent": {"Sr 4d": 52, "Th 6d": 37, "N 2p": 6, "Th 5f": 3, "the rest": 2}, "shares_of_the_highest_filled_state_percent": {"N 2p": 86, "Th 5f": 1, "the rest": 13}, "shares_of_the_lowest_empty_state_percent": {"Sr 4d": 55, "Th 6d": 40, "N 2p": 4, "the rest": 1}}, "structure": {"cell": {"a": 3.725, "c": 18.259}, "sites": [["Sr", "3a", 0, 0, 0], ["Th", "3b", 0, 0, 0.5], ["N", "6c", 0, 0, 0.2368]], "relaxed_in": "r²SCAN", "starting_structure": "a calculated one, made by putting other elements into a structure from the Materials Project or the Crystallography Open Database and relaxing it with the learned potential PET-OMat"}, "ground_state": {"method": "r²SCAN", "program": "our DFT code", "energy_above_hull_meV_per_atom": 0, "magnetic_order": "none"}, "notes_on_the_results": {"notes": ["The remaining notes are on the crystal's structure and ground state.", "Learned potentials relaxed some other structures of this formula and put them higher, and DFT didn't calculate them, so one may still be lower."]}, "run_times": {"this_property": ["Our DFT code, r²SCAN single point with density of states, 2 runs (4 atoms, 8×8×8 k-mesh, 17×17×17 k-mesh for the density of states): 14 to 33 s each on 4 vCPUs.", "Of these, the runs added for the analysis of the shells (methods run: r²SCAN) used 2.2 vCPU-minutes.", "Of these, the runs added for the analysis of the band edges (methods run: r²SCAN) used 56 vCPU-seconds.", "A calculation may also rest on runs that weren't added for it."]}}